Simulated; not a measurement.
{"series": "The ions of MCl(CNMe), in the gas", "what_changes": "the central atom, M", "about": "These values are gathered from the members' own records, and the series may have further members that aren't given here. A pair of members is compared in the methods that have both. The methods disagree on it if two put it in opposite orders, each by more than any stated margin, and it's otherwise too close to tell if one is within that margin. Signs are counted likewise. A percentage is null where the mean size is within the margin. Agreement between methods doesn't show that they're right.", "quantities": [{"quantity": "the vertical ionisation energy, in eV", "methods_and_checks": ["Single points in PySCF, in a triple-zeta basis with diffuse functions (quadruple zeta for CCSD(T)), on ωB97X-D3(BJ) structures, with a shared spin–orbit shift and, unless the value is vertical, zero-point energy. A member may never have been made. The check that follows covers only the members that are marked as within it. On 24 measured vertical ionisation energies of transition metals' compounds (d⁰ and d¹⁰ halides and oxides, metallocenes and two carbonyls), ωB97M-V is off by a mean of 0.22 eV (2.3%), which passes the limit of 5% that was set beforehand, as do its trends."], "members": [{"member": "CuCl(CNMe)", "note": "The double hybrid lies 0.81 eV outside the other functionals' range for this value. Either side may be wrong, as where one determinant describes a species badly. In B2GP-PLYP-D3(BJ), CuCl(CNMe)⁺ at the neutral's structure slid away from the electronic state that it started in.", "ωB97M-V": 9.08, "PBE0-D3(BJ)": 8.94, "r²SCAN-D4": 8.89, "B2GP-PLYP-D3(BJ)": 9.89, "CCSD(T)": 9.32}, {"member": "AgCl(CNMe)", "ωB97M-V": 9.15, "PBE0-D3(BJ)": 9.08, "r²SCAN-D4": 9.07, "B2GP-PLYP-D3(BJ)": 9.12, "CCSD(T)": 9.17}, {"member": "AuCl(CNMe)", "ωB97M-V": 9.34, "PBE0-D3(BJ)": 9.26, "r²SCAN-D4": 9.22, "B2GP-PLYP-D3(BJ)": 9.35, "CCSD(T)": 9.38}], "agreement": {"margin": 0.05, "all methods": {"on_each_member's_sign": {"agree": 3, "disagree": 0}, "on_each_pair's_order": {"agree": 1, "disagree": 2}}, "PBE0-D3(BJ) against ωB97M-V": {"on_each_member's_sign": {"agree": 3, "disagree": 0}, "on_each_pair's_order": {"agree": 3, "disagree": 0}, "mean_difference": -0.0967, "mean_absolute_difference_as_percent_of_the_mean_size": 1.1, "mean_absolute_difference_in_changes_between_members_as_percent_of_their_mean_size": 26.9}, "r²SCAN-D4 against ωB97M-V": {"on_each_member's_sign": {"agree": 3, "disagree": 0}, "on_each_pair's_order": {"agree": 3, "disagree": 0}, "mean_difference": -0.13, "mean_absolute_difference_as_percent_of_the_mean_size": 1.4, "mean_absolute_difference_in_changes_between_members_as_percent_of_their_mean_size": 42.3}, "B2GP-PLYP-D3(BJ) against ωB97M-V": {"on_each_member's_sign": {"agree": 3, "disagree": 0}, "on_each_pair's_order": {"agree": 1, "disagree": 2}, "mean_difference": 0.263, "mean_absolute_difference_as_percent_of_the_mean_size": 3.1, "mean_absolute_difference_in_changes_between_members_as_percent_of_their_mean_size": 323.1}, "CCSD(T) against ωB97M-V": {"on_each_member's_sign": {"agree": 3, "disagree": 0}, "on_each_pair's_order": {"agree": 2, "disagree": 1}, "mean_difference": 0.1, "mean_absolute_difference_as_percent_of_the_mean_size": 1.1, "mean_absolute_difference_in_changes_between_members_as_percent_of_their_mean_size": 84.6}}}, {"quantity": "the adiabatic ionisation energy, in eV", "methods_and_checks": ["Single points in PySCF, in a triple-zeta basis with diffuse functions (quadruple zeta for CCSD(T)), on ωB97X-D3(BJ) structures, with a shared spin–orbit shift and, unless the value is vertical, zero-point energy. A member may never have been made. Each ion has the lowest form that any start reached. Other isomers weren't searched for, and may lie lower. The check that follows covers only the members that are marked as within it. On 23 measured adiabatic ionisation energies of transition metals' compounds (small oxides, carbonyls, Cp compounds and three monofluorides), ωB97M-V is off by a mean of 0.22 eV (2.9%), which passes the limit of 5% that was set beforehand, as do its trends."], "members": [{"member": "CuCl(CNMe)", "note": "ωB97M-V is 0.37 eV from CCSD(T) for this value, so the main value is unsure. The double hybrid lies 0.93 eV outside the other functionals' range for this value. Either side may be wrong, as where one determinant describes a species badly. Its own record has more doubts.", "ωB97M-V": 8.98, "PBE0-D3(BJ)": 8.87, "r²SCAN-D4": 8.88, "B2GP-PLYP-D3(BJ)": 9.91, "CCSD(T)": 9.35}, {"member": "AgCl(CNMe)", "ωB97M-V": 9.08, "PBE0-D3(BJ)": 9.06, "r²SCAN-D4": 9.09, "B2GP-PLYP-D3(BJ)": 9.09, "CCSD(T)": 9.14}, {"member": "AuCl(CNMe)", "ωB97M-V": 9.27, "PBE0-D3(BJ)": 9.22, "r²SCAN-D4": 9.21, "B2GP-PLYP-D3(BJ)": 9.32, "CCSD(T)": 9.34}], "agreement": {"margin": 0.05, "all methods": {"on_each_member's_sign": {"agree": 3, "disagree": 0}, "on_each_pair's_order": {"agree": 1, "disagree": 2}}, "PBE0-D3(BJ) against ωB97M-V": {"on_each_member's_sign": {"agree": 3, "disagree": 0}, "on_each_pair's_order": {"agree": 3, "disagree": 0}, "mean_difference": -0.06, "mean_absolute_difference_as_percent_of_the_mean_size": 0.7, "mean_absolute_difference_in_changes_between_members_as_percent_of_their_mean_size": 31.0}, "r²SCAN-D4 against ωB97M-V": {"on_each_member's_sign": {"agree": 3, "disagree": 0}, "on_each_pair's_order": {"agree": 3, "disagree": 0}, "mean_difference": -0.05, "mean_absolute_difference_as_percent_of_the_mean_size": 0.6, "mean_absolute_difference_in_changes_between_members_as_percent_of_their_mean_size": 37.9}, "B2GP-PLYP-D3(BJ) against ωB97M-V": {"on_each_member's_sign": {"agree": 3, "disagree": 0}, "on_each_pair's_order": {"agree": 1, "disagree": 2}, "mean_difference": 0.33, "mean_absolute_difference_as_percent_of_the_mean_size": 3.6, "mean_absolute_difference_in_changes_between_members_as_percent_of_their_mean_size": 317.2}, "CCSD(T) against ωB97M-V": {"on_each_member's_sign": {"agree": 3, "disagree": 0}, "on_each_pair's_order": {"agree": 1, "disagree": 1, "too_close_to_tell": 1}, "mean_difference": 0.167, "mean_absolute_difference_as_percent_of_the_mean_size": 1.8, "mean_absolute_difference_in_changes_between_members_as_percent_of_their_mean_size": 106.9}}}, {"quantity": "the adiabatic electron affinity, in eV", "methods_and_checks": ["Single points in PySCF, in a triple-zeta basis with diffuse functions (quadruple zeta for CCSD(T)), on ωB97X-D3(BJ) structures, with a shared spin–orbit shift and, unless the value is vertical, zero-point energy. A member may never have been made. Each ion has the lowest form that any start reached. Other isomers weren't searched for, and may lie lower. The check that follows covers only the members that are marked as within it. On 36 measured adiabatic electron affinities of transition metals' compounds (mostly oxides and carbonyls, with only two halides), ωB97M-V is off by a mean of 0.20 eV (9.8%), which passes the limit of 12% that was set beforehand, as do its trends."], "members": [{"member": "CuCl(CNMe)", "ωB97M-V": 0.48, "PBE0-D3(BJ)": 0.59, "r²SCAN-D4": 0.63, "B2GP-PLYP-D3(BJ)": 0.38, "CCSD(T)": 0.45}, {"member": "AgCl(CNMe)", "ωB97M-V": 0.57, "PBE0-D3(BJ)": 0.7, "r²SCAN-D4": 0.79, "B2GP-PLYP-D3(BJ)": 0.53, "CCSD(T)": 0.58}, {"member": "AuCl(CNMe)", "ωB97M-V": 0.55, "PBE0-D3(BJ)": 0.64, "r²SCAN-D4": 0.73, "B2GP-PLYP-D3(BJ)": 0.5, "CCSD(T)": 0.58}], "agreement": {"margin": 0.05, "all methods": {"on_each_member's_sign": {"agree": 3, "disagree": 0}, "on_each_pair's_order": {"agree": 1, "disagree": 0, "too_close_to_tell": 2}}, "PBE0-D3(BJ) against ωB97M-V": {"on_each_member's_sign": {"agree": 3, "disagree": 0}, "on_each_pair's_order": {"agree": 1, "disagree": 0, "too_close_to_tell": 2}, "mean_difference": 0.11, "mean_absolute_difference_as_percent_of_the_mean_size": 20.6, "mean_absolute_difference_in_changes_between_members_as_percent_of_their_mean_size": 44.4}, "r²SCAN-D4 against ωB97M-V": {"on_each_member's_sign": {"agree": 3, "disagree": 0}, "on_each_pair's_order": {"agree": 2, "disagree": 0, "too_close_to_tell": 1}, "mean_difference": 0.183, "mean_absolute_difference_as_percent_of_the_mean_size": 34.4, "mean_absolute_difference_in_changes_between_members_as_percent_of_their_mean_size": 77.8}, "B2GP-PLYP-D3(BJ) against ωB97M-V": {"on_each_member's_sign": {"agree": 3, "disagree": 0}, "on_each_pair's_order": {"agree": 2, "disagree": 0, "too_close_to_tell": 1}, "mean_difference": -0.0633, "mean_absolute_difference_as_percent_of_the_mean_size": 11.9, "mean_absolute_difference_in_changes_between_members_as_percent_of_their_mean_size": 66.7}, "CCSD(T) against ωB97M-V": {"on_each_member's_sign": {"agree": 3, "disagree": 0}, "on_each_pair's_order": {"agree": 2, "disagree": 0, "too_close_to_tell": 1}, "mean_difference": 0.00333, "mean_absolute_difference_as_percent_of_the_mean_size": 4.4, "mean_absolute_difference_in_changes_between_members_as_percent_of_their_mean_size": 66.7}}}, {"quantity": "the peak of the total cross section for ionisation by electrons, in Å²", "methods_and_checks": ["The binary-encounter-Bethe (BEB) model, on PySCF's Hartree–Fock orbitals with its threshold moved to DFT's ionisation energy, or on G₀W₀'s levels from ωB97X-D3(BJ). Both have core potentials beyond Ne. On 1 measured peak cross section of a transition metal's compound, BEB on Hartree–Fock's levels is off by 0.30 Å² (2.0%), but that is too few to judge."], "members": [{"member": "CuCl(CNMe)", "BEB on Hartree–Fock's levels": 11.8, "BEB on G₀W₀'s levels": 13.2}, {"member": "AgCl(CNMe)", "BEB on Hartree–Fock's levels": 14.4, "BEB on G₀W₀'s levels": 16.2}, {"member": "AuCl(CNMe)", "BEB on Hartree–Fock's levels": 15.1, "BEB on G₀W₀'s levels": 16.9}], "agreement": {"BEB on G₀W₀'s levels against BEB on Hartree–Fock's levels": {"on_each_member's_sign": {"agree": 3, "disagree": 0}, "on_each_pair's_order": {"agree": 3, "disagree": 0}, "mean_difference": 1.67, "mean_absolute_difference_as_percent_of_the_mean_size": 12.1, "mean_absolute_difference_in_changes_between_members_as_percent_of_their_mean_size": 12.1}}}, {"quantity": "the mean static electronic polarisability, in Å³", "methods_and_checks": ["ωB97M-V without its VV10 term, in PySCF, with all electrons in x2c-TZVPPall and diffuse functions. The polarisability is the electronic part alone, from the dipole in small static fields. The check that follows covers only the members that are marked as within it. On 16 measured polarisabilities (of hydrides, halides, three metallocenes and OsO4), ωB97M-V is off by a mean of 0.31 Å³ (3.6%), which passes the limit of 6% that was set beforehand, as do its trends."], "members": [{"member": "CuCl(CNMe)", "ωB97M-V": 10.8}, {"member": "AgCl(CNMe)", "ωB97M-V": 11.4}, {"member": "AuCl(CNMe)", "ωB97M-V": 12.2}]}]}